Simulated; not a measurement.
{"formula": "C15H15N5O2", "space_group": "P-1", "property": "relaxed structure and formation energy", "method": {"name": "r²SCAN+rVV10", "program": "dft", "known_error": "On molecular and organic crystals with hydrogen in our tests, none with a Hubbard U, it put 14 formation energies 0.1 eV per atom below their measured enthalpies, and made volumes 5% too small, on average. Its competing phases and elements may have used any of our builds. Put on one zero, their energies agreed within 0.13 meV per atom in nine of ten, but about one magnetic run in fifty ended in another state."}, "notes": ["The hull is built from a list of measured and predicted phases of these elements, in the same method. Most of those were relaxed by a learned potential and then loosely by DFT, which in a few left the potential's cell as it was.", "The formation energy leaves out zero-point energy, which matters with so much hydrogen, and in our tests those of compounds rich in N–H bonds lay 0.06 to 0.19 eV per atom below their measured enthalpies.", "The cohesive energy is relative to free atoms, and not to free molecules.", "An organic compound can lie far above the hull and still keep, since its bonds change only over high barriers.", "The groups are judged by their atoms' distances, and leave out bonds to metals.", "A label such as C1 counts that element's sites, in the structure's order.", "The formation energy is relative to graphite, H₂ molecules, O₂ molecules and N₂ molecules.", "Our list of phases has no other structure of this formula, so none was compared."], "caution": "Some of these results are doubtful; see the notes after them.", "structure": {"cell": {"a": 6.945, "b": 9.618, "c": 11.558, "alpha": 111.57, "beta": 95.46, "gamma": 104.32}, "sites": [["C", "2i", 0.0411, 0.2462, 0.0526], ["C", "2i", 0.0584, 0.6938, 0.7445], ["C", "2i", 0.0584, 0.8025, 0.8645], ["C", "2i", 0.0469, 0.465, 0.2904], ["C", "2i", 0.1425, 0.4052, 0.0873], ["C", "2i", 0.169, 0.7467, 0.656], ["C", "2i", 0.1461, 0.5154, 0.2082], ["C", "2i", 0.2528, 0.0237, 0.4974], ["C", "2i", 0.2687, 0.1278, 0.6206], ["C", "2i", 0.2565, 0.9596, 0.267], ["C", "2i", 0.2839, 0.0755, 0.4005], ["C", "2i", 0.32, 0.2886, 0.6494], ["C", "2i", 0.3381, 0.2371, 0.4318], ["C", "2i", 0.3572, 0.344, 0.5551], ["C", "2i", 0.4006, 0.6232, 0.9342], ["H", "2i", 0.0404, 0.1627, 0.959], ["H", "2i", 0.0685, 0.7779, 0.5974], ["H", "2i", 0.0463, 0.5503, 0.3832], ["H", "2i", 0.1438, 0.9249, 0.8939], ["H", "2i", 0.1149, 0.8636, 0.2404], ["H", "2i", 0.2206, 0.6542, 0.5921], ["H", "2i", 0.2124, 0.8989, 0.4749], ["H", "2i", 0.2257, 0.6382, 0.235], ["H", "2i", 0.2426, 0.0869, 0.6952], ["H", "2i", 0.2553, 0.0141, 0.1996], ["H", "2i", 0.3008, 0.8494, 0.709], ["H", "2i", 0.2787, 0.3427, 0.8383], ["H", "2i", 0.3617, 0.2783, 0.3569], ["H", "2i", 0.3787, 0.9055, 0.2556], ["H", "2i", 0.3972, 0.4689, 0.5793], ["O", "2i", 0.4137, 0.1396, 0.9072], ["O", "2i", 0.4544, 0.1555, 0.1007], ["N", "2i", 0.2339, 0.4415, 0.9955], ["N", "2i", 0.3294, 0.3876, 0.7743], ["N", "2i", 0.3222, 0.588, 0.0267], ["N", "2i", 0.3983, 0.5393, 0.8147], ["N", "2i", 0.4837, 0.212, 0.0224]], "relaxed_in": "r²SCAN+rVV10", "before_relaxation": {"source": "a measured one from the Crystallography Open Database", "space_group": "P-1", "cell": {"a": 7.212, "b": 9.822, "c": 11.777, "alpha": 110.42, "beta": 96.25, "gamma": 105.75}, "sites": [["C", "2i", 0.0349, 0.2542, 0.0498], ["C", "2i", 0.0454, 0.6845, 0.7492], ["C", "2i", 0.0576, 0.7906, 0.8668], ["C", "2i", 0.0652, 0.4692, 0.2814], ["C", "2i", 0.1427, 0.4085, 0.0817], ["C", "2i", 0.1498, 0.7345, 0.6596], ["C", "2i", 0.1582, 0.5163, 0.1994], ["C", "2i", 0.255, 0.035, 0.5056], ["C", "2i", 0.2675, 0.1362, 0.6242], ["C", "2i", 0.2684, 0.9743, 0.2816], ["C", "2i", 0.2887, 0.0859, 0.4112], ["C", "2i", 0.3157, 0.2916, 0.6519], ["C", "2i", 0.3392, 0.2421, 0.441], ["C", "2i", 0.3541, 0.346, 0.56], ["C", "2i", 0.4031, 0.6203, 0.9287], ["H", "2i", 0.0253, 0.1797, 0.9701], ["H", "2i", 0.0591, 0.7567, 0.6058], ["H", "2i", 0.0765, 0.5435, 0.3617], ["H", "2i", 0.1312, 0.8961, 0.89], ["H", "2i", 0.1496, 0.8844, 0.259], ["H", "2i", 0.1939, 0.6521, 0.6085], ["H", "2i", 0.2227, 0.9283, 0.4882], ["H", "2i", 0.2325, 0.6217, 0.2227], ["H", "2i", 0.2427, 0.0985, 0.6871], ["H", "2i", 0.2575, 0.0243, 0.2234], ["H", "2i", 0.2646, 0.8274, 0.7061], ["H", "2i", 0.2693, 0.3477, 0.8233], ["H", "2i", 0.3646, 0.2798, 0.3781], ["H", "2i", 0.385, 0.9412, 0.2776], ["H", "2i", 0.3901, 0.4531, 0.5782], ["O", "2i", 0.4157, 0.143, 0.9178], ["O", "2i", 0.4473, 0.1634, 0.1079], ["N", "2i", 0.2316, 0.4437, 0.9897], ["N", "2i", 0.3212, 0.3881, 0.7733], ["N", "2i", 0.3247, 0.5875, 0.0196], ["N", "2i", 0.4022, 0.5372, 0.813], ["N", "2i", 0.4807, 0.217, 0.0303]]}}, "values": {"formation_energy_eV_per_atom": 0.009, "energy_above_hull_meV_per_atom": 344, "cohesive_energy_eV_per_atom": 4.87, "band_gap_eV": 1.51, "gap_is_direct": true, "least_direct_gap_eV": 1.51, "density_g_per_cm3": 1.45, "volume_Å3_per_atom": 9.2, "magnetic_order": "none", "covalent_groups_of_non_metals_per_formula_unit": {"C15H15N5O2": 1}, "dimensions_of_bonding": 0, "is_polar": false, "nearest_neighbours_Å": {"H–N": 1.03, "C–H": 1.08, "O–N": 1.22, "N–N": 1.28, "C–N": 1.32, "C–C": 1.38}, "neighbours": {"C1, C3, C4, C7, C8, C9, C13 and C14": "1 H at 1.08 to 1.09 Å and 2 C at 1.38 to 1.40 Å (C–C–C 119 to 122°)", "C2 and C11": "3 C at 1.40 to 1.49 Å", "C5 and C12": "1 N at 1.39 Å and 2 C at 1.40 Å", "C6 and C10": "3 H at 1.09 to 1.10 Å and 1 C at 1.49 Å", "C15": "3 N (1 at 1.32, 1 at 1.36 and 1 at 1.46 Å)", "H1, H2, H3, H4, H5, H6, H7, H8, H9, H10, H11, H13, H14 and H15": "1 C at 1.08 to 1.10 Å", "H12": "1 N at 1.03 Å, facing 1 N at 1.81 Å (N–H···N 130°)", "O1 and O2": "1 N at 1.22 to 1.23 Å", "N1, N3 and N4": "1 N at 1.28 to 1.30 Å and 1 C at 1.32 to 1.39 Å (N–N–C 115 to 117°)", "N2": "1 H at 1.03 Å, 1 N at 1.30 Å and 1 C at 1.39 Å (N–N–C 122°)", "N5": "2 O at 1.22 and 1.23 Å (124° apart) and 1 C at 1.46 Å"}, "lowest_mixture_of_other_formulas": [{"formula": "C", "share_of_atoms": 0.378}, {"formula": "NH3", "space_group": "P2_13", "share_of_atoms": 0.324, "formation_energy_eV_per_atom": -0.365, "structure_is_from": "the Materials Project"}, {"formula": "NH4CH2O2N", "space_group": "Ibam", "share_of_atoms": 0.297, "formation_energy_eV_per_atom": -0.731, "structure_is_from": "the Materials Project"}], "energy_above_that_mixture_meV_per_atom": 344}, "measured": ["Measured at 193 K: a = 7.212 Å, b = 9.822 Å, c = 11.777 Å, α = 110.42°, β = 96.25° and γ = 105.75° (Inorganic Chemistry, 2008; COD 4304453). The relaxed volume is 7.2% smaller. In the measured cell, the relaxed fractional coordinates put every atom but H within 0.19 Å of its measured place, and every H within 0.36 Å. A measured place of H is often rough, above all where it was found with X-rays, which hardly see H and put it too near the atom that it is bonded to."], "notes_on_the_results": {"notes": ["DFT reaches this structure both by itself and after a learned potential has taken the relaxation's first steps. No distortion of lower symmetry was looked for, except any that an order of spins or orbitals brings, so the crystal may be unstable against one.", "Its volume ends 7% smaller than in the measured structure from which it began. The calculation leaves out thermal and zero-point expansion.", "The strongest bonds, judged by their lengths, form separate C₁₅H₁₅O₂N₅ groups, and the shortest contact between those is H–H at 2.29 Å. Between atoms other than H it is C–N at 2.87 Å.", "No moments survive from a start with parallel spins.", "The band gap is direct, at a point near k = (−0.23, 0.1, 0.3). Here k is in the reciprocal axes of the conventional cell.", "In our tests on crystals of molecules, so narrow a gap in r²SCAN+rVV10 was typically 25 to 40% narrower than HSE06's, which may itself be too narrow."]}, "run_times": {"relaxation_and_ground_state": ["The learned potential PET-MAD, first guess at the structure, which DFT may not use (74 atoms): 36 s on 4 vCPUs (Intel Xeon).", "r²SCAN+rVV10 single point, 2 runs (74 atoms, 18 k-points, spin-polarised): 15 to 25 s each on 16 vCPUs.", "r²SCAN+rVV10 relaxation, 4 runs (74 atoms): from 9 s (18 k-points, 2 steps) to 40 s (18 k-points, 16 steps) on 16 vCPUs (AMD EPYC), summing to 99 s.", "r²SCAN+rVV10 single point with band energies, 3 runs (74 atoms, 18 k-points): from 13 s (bands at 45 k-points) to 31 s (bands at 82 k-points) on 16 vCPUs (AMD EPYC), summing to 66 s.", "Together these used 57 vCPU-minutes."]}}